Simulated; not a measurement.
{"step": "MoF5* → MoF4* + F*", "covered_by": "H*, 20 in the cell, or 14.8 a nm²", "face": "Mo₃Si(110)", "about": "Part of a network of reactions for the thermal atomic layer deposition of Mo3Si on itself. The slab was cut from the crystal at rev-vdW-DF2's lattice (a = 4.891 Å), and is 6.7 Å thick, with its lowest 44% of atoms held and Si outermost. In rev-vdW-DF2 it had the lowest surface energy of 15 endings of 5 low-index faces that aren't polar, each in its smallest cell, at chemical potentials midway between those of the film's equilibria with its two neighbouring solids. In rev-vdW-DF2's tests of this slab with Cl, CO and an adatom, a finer k-mesh than the energies' moved an energy of adsorption by up to 0.008 eV (0.5%), a wider cell (where the site was the same) by 0.005 eV (0.3%), and more held layers by 0.05 eV (3.1%), where the percentages are of those energies' mean size.", "method": "Plane-wave PAW DFT in our DFT code. rev-vdW-DF2 made the structures and vibrations, from starts that learned potentials proposed, and r²SCAN+rVV10, optB88-vdW and RPBE are single points on those structures. optB88-vdW is close kin to rev-vdW-DF2, so their agreement shows little. RPBE has no dispersion, so it binds large fragments too weakly, to the slab and to each other. A star marks what is adsorbed. Energies are electronic, with no zero-point energy unless they say so. PET-MAD ran with D3 dispersion. The slab is Mo48Si24, with its lowest 32 atoms held, in a cell of 1.35 nm² by 22.5 Å, with a dipole correction. Its k-mesh is 2×2 shifted for structures and 3×3 shifted for energies, which are extrapolated from a Gaussian smearing of 0.2 eV. Each energy had a search for lower electronic states. rev-vdW-DF2's also tested for a magnet, and the other methods have spin only where it found one. In a bond or a structure the slab's atoms are marked (s) and the layer's (l), and z is from the slab's highest atom under the layer alone. Atoms count as bonded within 1.22 times the sum of their covalent radii plus 0.1 Å, and hollows of different stacking aren't told apart. Wavenumbers are with the slab held still, so by the reduced mass the stretch of a bond to one of its atoms is too low, by up to about half where that atom is much the lighter. The layer is held still too, so the stretch of a heavy atom's bond to one of its light atoms can be several times too low. The layer's copies are spectators, and whatever the equation names is added to them. Every structure has that same count, which stay whole on the slab but are arranged anew, and its energy is taken against the layer alone, as its own search arranged it, which needn't be the lowest way. What is added can squeeze the spectators into the rest of a small cell, which can cost more than on a wide face at this coverage. Only a metal atom that is added, bare or in a complex, may bond to spectators, and not if one of its ligands is their like. Any other bond to one counts as another species, and so as another step. Whether such a layer would form, or last at a process's temperature, isn't tested here. Each reactant and product is at its lowest found, in a cell of its own with the whole layer. But MoF5* was sought by landing the free molecule, so a lower form may lie behind a barrier. A path may pass through such a form, and the values still count from the given one.", "the_layer_alone_in_rev-vdW-DF2": {"copies_by_their_bonds": {"H to 1 Mo": 8, "H to 3 Mo": 7, "H to 1 Si": 4, "H to 1 Mo and 1 Si": 1}}, "search": "The learned potential PET-MAD began 18 scans and 40 guesses with the bonds half made, tried tops in 64 further arrangements of the spectators, and refined the lowest. DFT tried 4 of its lowest paths, and a lower one may exist. Moves between sites, of the spectators too, are taken to be faster than the step.", "known_errors": ["Against 15 barriers of small molecules on Ru, Rh, Ir and NiAl, derived from measurements (three are those of functionals that match molecular beams, one of them RPBE), the mean absolute error was 0.41 eV (46% of the mean size) in rev-vdW-DF2, 0.50 (55%) in r²SCAN+rVV10, 0.35 (39%) in optB88-vdW and 0.16 (18%) in RPBE. On average rev-vdW-DF2 put the 7 from the gas 0.56 eV (77%) too low, the 5 splittings on the surface 0.29 eV (31%) too low and the 3 recombinations 0.28 eV (22%) too high. In rev-vdW-DF2, 29 differences between them of over 0.2 eV (0.87 on average) were 58% off, and 86% had the right sign. So rev-vdW-DF2 missed our pass mark (0.2 eV and 25%, with differences under 50% off and 85% right in sign). RPBE met it. Trends between faces are barely tested. No measured case had a halogen, a precursor or a large ligand, or was on Mo or a silicide.", "In all 26 whole reactions that were checked against tabulated enthalpies (of metal halides, carbonyls and RuO₄), all four methods put the way from the gaseous precursor to the film too far uphill, by a mean 1.6 to 1.9 eV a molecule (47% to 57% of the mean size). Their spread doesn't show this error, and how it's shared among the steps is unknown.", "That check is of clean faces. Among spectators only two values were checked, water's binding among O on Ru and CO's barrier to burning among O on Rh (with 0.44 of a layer, against the measured 0.5), and the mean absolute error was 0.18 eV (20% of the mean size) in rev-vdW-DF2, 0.33 (37%) in r²SCAN+rVV10, 0.18 (21%) in optB88-vdW and 0.27 (30%) in RPBE. These are too few for a pass.", "A lower arrangement may exist. A fragment that is no step's reactant has seldom had such a start.", "Of 161 random states and tops on covered faces, a search twice as long from another seed found one lower by over 0.1 eV for 29 (18%), by 1.12 eV at most, and only a higher one for 25. It found one for 1 of the 2 that had none.", "In 14 random cases with no spin in the narrower cells, VASP's r²SCAN+rVV10 gave the saddles' heights over their two ends within 0.008 eV of this program's on average (1.0% of their mean size), and 0.04 eV at worst."], "outcome": "The top is a saddle that was converged on DFT's forces, with a negative curvature along its mode. DFT relaxations from its two sides gave the structures before and after it. Those could stop at 0.05 eV/Å, so either may be a shelf and no true minimum.", "top_above_the_reactants_eV": {"covered": {"rev-vdW-DF2": 0.41, "r²SCAN+rVV10": 0.43, "optB88-vdW": 0.46, "RPBE": 0.31, "range": "0.15 eV, 37% of their mean size (0.05 eV without RPBE)"}, "clean": {"rev-vdW-DF2": 0.21, "r²SCAN+rVV10": 0.23, "optB88-vdW": 0.21, "RPBE": 0.12}}, "top_above_the_free_molecule_eV": {"covered": {"rev-vdW-DF2": -2.24, "r²SCAN+rVV10": -2.75, "optB88-vdW": -2.14, "RPBE": -0.85, "range": "1.90 eV, 95% of their mean size (0.61 eV without RPBE)", "signs": "agree"}, "clean": {"rev-vdW-DF2": -2.69, "r²SCAN+rVV10": -2.9, "optB88-vdW": -2.7, "RPBE": -1.36}}, "rise_of_the_top_from_the_clean_face_eV": {"rev-vdW-DF2": 0.45, "r²SCAN+rVV10": 0.15, "optB88-vdW": 0.56, "RPBE": 0.51, "range": "0.41 eV, 98% of their mean size (0.41 eV without RPBE)", "signs": "agree"}, "entrance": "PET-MAD pressed the molecule through the layer onto the slab and lifted it off in several ways, and DFT relaxed only the highest point of the lowest one or two, with the height of its centre held and springs that keep its bonds from stretching far, which can raise it. A point whose layer then moved by over 0.8 Å is passed over, so the easiest way in may be lower. It lay 3.5 Å from the slab, and at -0.23 eV against the free molecule in rev-vdW-DF2. So no clear barrier over the gas was seen, but the potential may hide one further in. The layer moved by up to 0.5 Å in that relaxation, so a point further in may lie higher.", "rates": {"about": "By transition-state theory, at kT/h over the highest in free energy of the top and the two sides, with no tunnelling, diffusion or count of equivalent paths. Where two fragments meet, a constant is per site, and is to be multiplied by both coverages. The adsorbate's atoms vibrate harmonically on a rigid slab, with imaginary modes and those under 50 cm⁻¹ raised to that, which understates the entropy of what is loosely bound. They leave out the layer's own vibrations and the entropy of its arrangements. The products apart have no energy here, so no rise to them is counted.", "°C": [200, 300, 400], "forward": {"rev-vdW-DF2_zero_point_change_to_the_top_eV": -0.02, "rev-vdW-DF2_prefactor_over_the_top_at_300_°C_per_s": "1.1e+13", "log10_rate_constant_per_s": {"rev-vdW-DF2": [8.9, 9.7, 10.2], "r²SCAN+rVV10": [8.6, 9.4, 10.0], "optB88-vdW": [8.3, 9.2, 9.8], "RPBE": [10.0, 10.5, 10.9], "range": [1.7, 1.3, 1.1], "range_without_RPBE": [0.6, 0.5, 0.4]}}, "from_the_gas": {"about": "Of an ideal gas that is trapped at every collision, and then either leaves or takes this step, on 15 sites a nm². It assumes a free way to where the path begins, which may be a ready hole in the layer, so the real chance may be orders of magnitude lower.", "collisions_per_site_and_s_at_10_Pa": [5800.0, 5300.0, 4900.0], "log10_chance_per_collision_if_the_way_in_is_free": {"rev-vdW-DF2": [0.0, 0.0, 0.0], "r²SCAN+rVV10": [0.0, 0.0, 0.0], "optB88-vdW": [0.0, 0.0, 0.0], "RPBE": [0.0, -0.1, -0.6], "range": [0.0, 0.1, 0.6], "range_without_RPBE": [0.0, 0.0, 0.0]}}}, "in_rev-vdW-DF2": {"apart": {"MoF5*": "Mo to 3 Mo and 3 Si; F to 1 Mo; F to 1 Si (×3)"}, "along_the_path": {"before": {"eV_against_the_top_on_the_structures_mesh": -0.22, "parting_Mo1–F4_Å": 2.22, "bonded": "Mo to 3 Mo and 3 Si; F to 1 Mo; F to 1 Si (×3)"}, "top": {"eV_against_the_top_on_the_structures_mesh": 0.0, "parting_Mo1–F4_Å": 2.91, "bonded": "Mo to 3 Mo and 3 Si; F to 1 Mo; F to 1 Si (×3)"}, "after": {"eV_against_the_top_on_the_structures_mesh": -0.3, "parting_Mo1–F4_Å": 3.44, "bonded": "Mo to 3 Mo and 2 Si; F to 1 Mo; F to 1 Si (×2); F to 1 Mo and 1 Si"}}, "at_the_top": {"bonds_to_the_slab_Å": {"Mo1–Mo(s)": [2.44, 2.91, 2.99], "Mo1–Si(s)": [2.89, 2.91, 2.94], "F2–Mo(s)": [2.12], "F3–Si(s)": [1.7], "F4–Si(s)": [1.65], "F5–Si(s)": [1.7]}, "own_bonds_Å": {"Mo1–F2": 2.04, "Mo1–F3": 2.21, "Mo1–F5": 2.4, "Mo1–F6": 1.89}, "bader_charge_e": -2.4, "bader_charges_e": {"Mo1": 1.36, "F2": -0.65, "F3": -0.84, "F4": -0.86, "F5": -0.84, "F6": -0.58}, "work_function_eV": {"the_layer_alone": 5.22, "with_it": 5.63}, "wavenumbers_cm-1": "63i 94 97 124 147 155 164 174 185 212 238 307 363 489 497 525 576 612", "to_the_nearest_spectators_Å": ["F3–H(l) 2.39", "F2–H(l) 2.46", "F4–H(l) 2.62"], "structure_Å": "Mo1 0.00 0.00 0.89; F2 -1.08 -1.69 1.28; F3 1.15 1.81 1.42; F4 -2.65 1.08 1.40; F5 1.61 -1.70 1.42; F6 -0.25 0.24 2.75; Mo(s) -0.52 1.30 -1.65; Mo(s) 1.44 -0.10 -1.73; Mo(s) -0.99 -1.43 -0.82; Si(s) 1.64 2.15 -0.17; Si(s) 1.41 -2.36 -0.13; Si(s) -2.65 0.50 -0.14; H(l) 3.43 1.39 0.84; H(l) -1.30 -4.07 0.71; H(l) -4.10 -1.04 0.91"}}, "notes": ["Past the top further bonds part, to give MoF3* + 2 F*, so the path doesn't end at the equation's products."], "doubts": ["Some of these results are doubtful; see the notes after them."], "notes_on_the_results": {"doubts": ["On PET-MAD 7 of 56 starts of MoF5* broke up, so it may split where it reaches the slab, as most of those starts put it in a ready hole in the layer. Its state is only the lowest that stayed whole.", "In rev-vdW-DF2 1 of 4 starts of MoF5* on the clean face didn't stay as they were. The lowest of those became MoF4* + F*, 0.06 eV above the given state, which may be short-lived."]}, "run_times": ["a search for a fragment's layers with the learned potential PET-MAD (104 atoms): 1,509 s on 16 vCPUs (AMD EPYC).", "anneals by molecular dynamics, and relaxations with a learned potential, and not DFT (92 atoms): 93 s on one shared H100.", "relaxations with a learned potential, and not DFT (92 atoms): 1 s on one shared H100.", "rev-vdW-DF2 relaxation of a slab in our DFT code, 5 runs (92 atoms): 98 to 196 s each on 16 vCPUs (AMD EPYC, Intel Xeon).", "rev-vdW-DF2 single point on a slab in our DFT code, with a search for lower electronic states, 3 runs (92 to 98 atoms): 21 to 550 s each on 16 vCPUs (AMD EPYC, Intel Xeon).", "a search for a fragment's poses with the learned potential PET-MAD (78 atoms): 1,354 s on 16 vCPUs (AMD EPYC).", "a search for a step's saddles with the learned potential PET-MAD, 2 runs (78 to 98 atoms): 873 to 966 s each on 16 vCPUs (AMD EPYC).", "a search for a fragment's poses among spectators with the learned potential PET-MAD (98 atoms): 733 s on 16 vCPUs (Intel Xeon).", "rev-vdW-DF2 search for a saddle and its ends in our DFT code, with the learned potential PET-MAD choosing the steps (98 atoms): 5,172 s on 16 vCPUs (Intel Xeon).", "r²SCAN+rVV10 single point on a slab in our DFT code, with a search for lower electronic states, 2 runs (92 to 98 atoms): 191 to 537 s each on 16 vCPUs (AMD EPYC, Intel Xeon).", "optB88-vdW single point on a slab in our DFT code, with a search for lower electronic states, 2 runs (92 to 98 atoms): 76 to 77 s each on 16 vCPUs (AMD EPYC, Intel Xeon).", "RPBE single point on a slab in our DFT code, with a search for lower electronic states, 2 runs (92 to 98 atoms): 54 to 102 s each on 16 vCPUs (AMD EPYC, Intel Xeon).", "rev-vdW-DF2 force constants of an adsorbate by finite differences in our DFT code (98 atoms): 629 s on 16 vCPUs (Intel Xeon)."]}